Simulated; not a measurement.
{"formula": "ZnTe", "space_group": "F-43m", "property": "the optical frequencies, with the atoms that move in each", "method": {"name": "lattice dynamics at Γ, starting from the crystal as relaxed in HSE06", "program": "our DFT code", "run_in": "HSE06", "as_run": ["Our DFT code calculated the vibrations at Γ by perturbation theory in HSE06, for the relaxed crystal."], "in_general": "The harmonic frequencies at the zone centre of the primitive cell are calculated in the ground state's own method and magnetic order, for a metal or an insulator. They leave out the longitudinal shift, anharmonicity and the rest of the zone, so they can't show that a crystal is stable. Against 15 or more crystals' measurements, r²SCAN's and HSE06's highest frequency was typically 2 or 3% off, more if soft. Our DFT code gives the force constants, or VASP the forces on displaced atoms, from which our own scripts take them. The scripts impose the crystal's symmetry and the acoustic sum rule, and find the modes."}, "notes": ["Our DFT code calculated the vibrations at Γ by perturbation theory in HSE06, for the relaxed crystal."], "structure": {"cell": {"a": 6.15}, "sites": [["Zn", "4a", 0, 0, 0], ["Te", "4c", 0.25, 0.25, 0.25]], "relaxed_in": "HSE06", "starting_structure": "a measured one from the Crystallography Open Database"}, "values": {"lowest_optical_vibration_at_Γ_in_cm⁻¹": 174, "highest_vibration_at_Γ_without_the_longitudinal_shift_in_cm⁻¹": 174}, "notes_on_the_results": {"notes": ["Optical vibrations at Γ in cm⁻¹: 174 (×3). Its kinetic energy is 66% Zn and 34% Te. In a polar crystal these are the transverse frequencies.", "Each element's frequency in cm⁻¹, if one of its atoms moved in every primitive cell, all in step, with the other atoms held, as a root mean square over sites and directions: Zn 141 and Te 101. The root mean square of all the frequencies at Γ, with the three acoustic ones as zero, is 123 cm⁻¹."]}, "run_times": {"this_calculation": ["Our DFT code, HSE06 DFPT Γ-point phonons with their ground state (2 atoms, 6×6×6 k-mesh): 84 s on 16 vCPUs (Intel Xeon)."]}}